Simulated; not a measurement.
{"formula": "LuOI", "space_group": "P4/nmm", "property": "effective masses", "method": {"name": "r²SCAN+rVV10 without spin–orbit coupling or phonons, as the bare bands' conductivity masses, averaged over each edge's carriers at 300 K", "program": "The DFT code and BoltzTraP2 26.3.1", "known_error": "In our tests against HSE06 with spin–orbit coupling, r²SCAN's mean masses were 8% off for the electrons of 12 semiconductors and 13% off for the holes of nine, which were mostly too light."}, "notes": ["A carrier's mass is the harmonic mean over directions.", "The distance to the next band is the least at one k-point, among the states within 0.1 eV of the edge.", "Spin–orbit coupling on its heavy atoms can change the masses markedly.", "r²SCAN puts lutetium's filled 4f level too high, so it may form the valence top here or mix into it, where a real crystal's doesn't.", "Coordinates of k are in the reciprocal axes of the conventional cell.", "The remaining notes are on the crystal's structure and ground state.", "The gap in r²SCAN+rVV10 is typically 20 to 30% too narrow, by our tests.", "With spin–orbit coupling a gap in r²SCAN+rVV10 is usually too narrow, so it needn't be nearer the real one than the gap without."], "caution": "Some of these results are doubtful; see the notes after them.", "structure": {"origin_choice": 2, "cell": {"a": 3.842, "c": 9.159}, "sites": [["Lu", "2c", 0.25, 0.25, 0.116], ["O", "2a", 0.75, 0.25, 0], ["I", "2c", 0.25, 0.25, 0.6788]], "relaxed_in": "r²SCAN+rVV10", "starting_structure": "a measured one from the Crystallography Open Database"}, "values": {"electron_mass_mₑ": 2.0, "electron_masses_by_direction_mₑ": {"in the ab plane": 1.5, "along c": 4.6}, "electron_density_of_states_mass_mₑ": 4.4, "effective_density_of_conduction_states_at_300_K_per_cm3": 2.3e+20, "conduction_bottom_at": "M", "distance_to_the_next_conduction_band_eV": 0.0, "hole_mass_mₑ": 0.65, "hole_masses_by_direction_mₑ": {"in the ab plane": 0.46, "along c": 4.6}, "hole_density_of_states_mass_mₑ": 3.6, "effective_density_of_valence_states_at_300_K_per_cm3": 1.7e+20, "valence_top_at": "near k = (0.38, 0, 0)", "distance_to_the_next_valence_band_eV": 0.0}, "ground_state": {"method": "r²SCAN+rVV10", "program": "dft", "energy_above_hull_meV_per_atom": 0, "magnetic_order": "none"}, "notes_on_the_results": {"notes": ["Two bands meet at the conduction bottom.", "With spin–orbit coupling the valence top is at Γ, so the holes' masses may differ from these."]}, "run_times": {"this_property": ["r²SCAN+rVV10 single point with band energies, 2 runs (6 atoms, 72 k-points): 4 s (bands at 1 k-point) and 6 s (bands at 50 k-points) on 4 vCPUs (AMD EPYC).", "r²SCAN+rVV10 single point with band energies, 5 runs (6 atoms, 72 k-points): from 6 s to 10 s (both of those: bands at 320 k-points) on 16 vCPUs (AMD EPYC), summing to 41 s.", "BoltzTraP2, band interpolation and Boltzmann transport (6 atoms, 6 bands, 723 irreducible k-points): 23 s on 4 vCPUs (AMD EPYC).", "Together these used 13 vCPU-minutes."]}}